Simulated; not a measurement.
{"material": "amorphous SiO₂/largely crystalline HfO₂ with an oxide layer of 75% B and 25% Li", "family": "dipole layers between amorphous silica and largely crystalline hafnia", "design": {"dopant": "Li", "codopant": "B", "share": 75}, "added_cations_1e14_per_cm2": {"B": 5.44, "Li": 1.81}, "method": "Learned potentials made this structure. NEP89 quenched the two films, and PET-MAD relaxed them, and then, with every mass set to 25 u, melted the middle of the stack at 5000 K, held it at 3200 K for 4.5 ps, cooled it to 1400 K in 9 ps and then to 100 K, and relaxed it. r²SCAN at 500 eV (PAW, Γ point, dipole correction) then relaxed it for up to 12 steps, towards 0.12 eV/Å. Atoms tagged 0 stayed where the potentials put them, and those tagged 2 moved as one body. The undoped stacks' and crystalline oxides' values were calculated beforehand in the DFT code, with the same PAW files. A threshold shift is the vacuum step of a blank, which is the same stack with a layer of HfO₂, less this stack's.", "check_against_measurements": "This method missed its check: for six elements, differences between mean shifts were 0.32 V off, where 0.25 was allowed and predicting no change gives 0.44. That supports a large change's direction, and not its size. The other quantities are unchecked. No measured shift was compared for B. No measured shift was compared for Li.", "limits": "There is no silicon channel, gate metal or fixed charge, and the layer was put at the interface by hand. The potentials have no explicit long-range electrostatics. PET-MAD's energies favour large dipoles more than r²SCAN's do, so it probably exaggerates differences between layers. The slab's free faces can set its gap. The melt's height is fixed by an assumed volume for each oxide, which the added thickness mostly repeats.", "note": "This is one small glass. Its step scatters from glass to glass by 0.6 to 1.2 V, depending on the layer, so only the mean of many is a prediction. A state's shares are as the DFT code divides it among the atoms, and another division would give other shares.", "zero_of_the_shifts": "The blank only adds HfO₂ to HfO₂, which should shift nothing, yet its vacuum step lies 0.26 ± 0.05 V from that of the stack with no layer, for an unknown cause. So the zero of these shifts is unsure by about that much, and those from the blank were mostly more negative than the measured ones.", "threshold_shift_of_all_cells_V": {"mean": -0.619, "standard_error": 0.096, "cells": 128, "mean_from_the_stack_with_no_layer": -0.355}, "r2SCAN": {"vacuum_step_hafnia_less_silica_eV": -1.78, "slab_gap_eV": 3.464, "highest_filled_state_shares": {"O": 0.93, "Si": 0.04, "Hf": 0.0, "B": 0.0, "Li": 0.02}, "lowest_empty_state_shares": {"O": 0.4, "Si": 0.0, "Hf": 0.6, "B": 0.0, "Li": 0.0}, "threshold_shift_V": 0.397, "largest_force_left_eV_per_angstrom": 0.412, "dopants": {"B": {"effective_coordination_number": 2.78, "oxygen_bond_angstrom": 1.351, "share_of_its_oxygens_on_Si": 0.21, "share_of_its_oxygens_on_Hf": 0.5}, "Li": {"effective_coordination_number": 2.21, "oxygen_bond_angstrom": 1.924, "share_of_its_oxygens_on_Si": 0.4, "share_of_its_oxygens_on_Hf": 0.2}}, "Si_O_Si_bridges": 46, "oxygens_on_one_Si": 4, "O_O_bonds": 0}, "structure_from_the_learned_potentials": {"cell_angstrom": [10.5, 10.5, 28.0], "elements": "O O O O O O O O Si O Si O O O Si O Si O O Si O Si O O Si Si Si O O O Si O O O Si O Si O O O Si O O O O O O O O Si Si Si Si O Si O O O O Si O O Si O Si O Si O O O Si Si Hf O O Hf Hf O O O O Hf O O O O O Hf O Hf O O O O Hf O O Hf O Hf O Hf O O O O O O Hf O O O O Hf Hf Hf O Hf O O Hf O O O Hf O Hf O O O Hf Hf O O Hf O Hf O O O Hf O Hf O O B O O Li B O Li O O O O B B O B O B", "tags": "001010101101101100101000000111100101010101101000101000101111001110101011212122221212212111121121211212122211222212112122112122122122112111121211111111111111111111", "positions_angstrom": [[5.346, 7.885, 5.382], [6.791, 5.822, 5.783], [6.296, 0.051, 10.215], [0.037, 2.566, 6.598], [6.012, 3.984, 14.954], [3.437, 4.273, 8.017], [6.289, 6.179, 11.852], [1.665, 0.792, 5.63], [3.695, 8.879, 11.122], [7.561, 2.006, 10.3], [1.586, 2.216, 6.392], [7.533, 4.823, 10.078], [0.079, 8.474, 10.896], [2.336, 8.826, 7.128], [7.675, 0.575, 9.431], [1.791, 3.647, 9.77], [7.77, 0.373, 6.231], [4.191, 5.452, 5.759], [8.89, 5.629, 12.309], [1.474, 7.513, 7.605], [5.125, 1.877, 11.929], [8.383, 5.905, 6.052], [7.542, 0.557, 7.826], [5.347, 9.317, 7.579], [9.937, 8.491, 5.842], [5.214, 8.133, 8.693], [2.143, 9.734, 5.767], [0.137, 3.356, 11.644], [4.998, 8.429, 11.962], [3.923, 8.498, 9.567], [10.012, 9.947, 11.238], [5.153, 6.782, 7.778], [8.458, 3.424, 7.918], [2.501, 2.217, 12.138], [2.932, 2.97, 8.832], [3.406, 10.449, 11.27], [5.375, 6.476, 6.181], [7.581, 8.495, 11.913], [8.534, 5.994, 7.677], [2.459, 7.982, 11.618], [9.028, 3.075, 6.42], [7.213, 0.659, 12.631], [10.024, 4.84, 9.41], [8.937, 9.77, 5.932], [1.052, 5.842, 11.252], [9.098, 7.178, 5.306], [3.725, 9.862, 5.326], [1.899, 6.135, 6.825], [8.986, 10.3, 10.005], [8.52, 4.809, 8.788], [6.318, 7.697, 11.342], [2.922, 4.879, 6.586], [5.168, 9.394, 5.95], [10.449, 7.977, 7.297], [7.817, 9.703, 12.942], [0.84, 8.941, 5.063], [6.414, 7.835, 9.724], [0.556, 0.691, 11.348], [9.417, 9.889, 12.774], [0.883, 2.038, 12.205], [6.382, 10.398, 5.517], [2.355, 1.893, 7.779], [1.249, 7.364, 10.735], [3.895, 2.14, 9.791], [6.495, 1.284, 11.342], [8.192, 1.866, 5.723], [3.685, 1.534, 11.286], [2.261, 3.598, 5.794], [1.609, 7.235, 9.168], [8.988, 4.465, 5.568], [0.596, 4.447, 10.526], [7.539, 5.087, 11.747], [4.049, 2.397, 22.512], [6.802, 7.553, 19.228], [2.76, 4.15, 22.882], [5.627, 7.395, 17.396], [1.384, 4.149, 21.412], [0.262, 9.399, 21.115], [8.041, 5.892, 20.921], [8.036, 9.394, 20.92], [4.047, 7.782, 18.613], [4.046, 9.397, 22.512], [6.774, 5.72, 17.378], [5.515, 5.898, 21.114], [5.2, 7.647, 22.933], [7.323, 0.874, 16.065], [2.788, 9.397, 20.929], [5.406, 4.117, 16.86], [4.227, 4.169, 18.765], [0.583, 4.18, 17.27], [9.701, 5.587, 17.729], [8.006, 7.646, 22.873], [6.832, 0.64, 19.212], [1.664, 5.958, 17.243], [1.383, 7.65, 21.414], [9.361, 7.721, 19.114], [2.755, 0.647, 22.883], [2.839, 9.474, 18.766], [9.636, 1.491, 15.684], [4.052, 5.897, 22.51], [8.101, 7.326, 14.993], [6.635, 4.149, 21.407], [4.327, 2.332, 16.942], [10.446, 7.65, 22.937], [5.202, 4.148, 22.934], [2.758, 7.65, 22.885], [10.373, 7.262, 15.582], [4.261, 5.878, 16.861], [9.294, 9.397, 22.504], [2.792, 5.901, 20.928], [0.264, 2.4, 21.116], [5.51, 9.4, 21.117], [1.702, 2.346, 17.205], [9.296, 2.398, 22.505], [5.686, 0.804, 17.389], [0.344, 0.867, 17.585], [5.198, 0.649, 22.936], [3.103, 2.432, 18.707], [8.004, 0.65, 22.869], [10.445, 0.648, 22.933], [0.282, 7.525, 17.645], [7.071, 9.308, 14.317], [8.007, 4.151, 22.882], [6.375, 9.317, 17.477], [6.628, 0.649, 21.404], [8.038, 2.406, 20.921], [8.032, 9.279, 18.707], [0.267, 5.9, 21.12], [10.449, 4.147, 22.935], [1.577, 0.726, 19.253], [1.381, 0.649, 21.412], [9.296, 5.896, 22.507], [6.672, 2.678, 17.586], [7.414, 4.158, 19.418], [6.63, 7.649, 21.403], [1.644, 7.645, 19.262], [3.035, 5.876, 18.702], [2.995, 8.347, 14.875], [9.831, 2.798, 18.083], [2.79, 2.395, 20.93], [8.13, 5.95, 18.869], [5.512, 2.4, 21.116], [8.104, 2.31, 18.887], [9.268, 0.399, 18.665], [5.768, 7.623, 15.364], [6.94, 8.084, 14.883], [1.679, 4.16, 19.169], [0.144, 3.674, 15.361], [4.128, 6.825, 14.776], [6.946, 3.516, 14.061], [7.965, 2.676, 14.552], [9.683, 6.121, 13.818], [4.126, 0.605, 18.878], [0.431, 1.889, 13.752], [3.863, 9.908, 16.653], [6.997, 3.837, 12.722], [3.417, 9.168, 15.695], [9.15, 7.794, 15.745], [1.212, 9.469, 17.414], [10.406, 2.445, 14.863], [8.991, 8.628, 16.847], [8.192, 1.666, 15.448]]}, "structure_after_r2SCAN": {"cell_angstrom": [10.5, 10.5, 28.0], "elements": "O O O O O O O O Si O Si O O O Si O Si O O Si O Si O O Si Si Si O O O Si O O O Si O Si O O O Si O O O O O O O O Si Si Si Si O Si O O O O Si O O Si O Si O Si O O O Si Si Hf O O Hf Hf O O O O Hf O O O O O Hf O Hf O O O O Hf O O Hf O Hf O Hf O O O O O O Hf O O O O Hf Hf Hf O Hf O O Hf O O O Hf O Hf O O O Hf Hf O O Hf O Hf O O O Hf O Hf O O B O O Li B O Li O O O O B B O B O B", "tags": "001010101101101100101000000111100101010101101000101000101111001110101011212122221212212111121121211212122211222212112122112122122122112111121211111111111111111111", "positions_angstrom": [[5.346, 7.885, 5.382], [6.791, 5.822, 5.783], [6.388, 0.07, 10.214], [0.037, 2.566, 6.598], [6.482, 3.818, 14.92], [3.437, 4.273, 8.017], [6.461, 6.202, 11.934], [1.665, 0.792, 5.63], [3.793, 8.888, 11.172], [7.711, 1.994, 10.309], [1.586, 2.216, 6.392], [7.532, 4.837, 10.068], [0.195, 8.508, 10.828], [2.336, 8.826, 7.128], [7.755, 0.582, 9.412], [1.797, 3.642, 9.768], [7.77, 0.373, 6.231], [4.191, 5.452, 5.759], [9.058, 5.66, 12.188], [1.474, 7.513, 7.605], [5.26, 1.989, 11.852], [8.383, 5.905, 6.052], [7.542, 0.557, 7.826], [5.347, 9.317, 7.579], [9.937, 8.491, 5.842], [5.214, 8.133, 8.693], [2.143, 9.734, 5.767], [0.218, 3.362, 11.674], [5.102, 8.321, 11.968], [3.976, 8.552, 9.607], [10.153, 10.0, 11.106], [5.153, 6.782, 7.778], [8.458, 3.424, 7.918], [2.636, 2.27, 12.072], [2.932, 2.97, 8.832], [3.606, 10.463, 11.394], [5.375, 6.476, 6.181], [7.709, 8.548, 11.763], [8.534, 5.994, 7.677], [2.542, 7.99, 11.632], [9.028, 3.075, 6.42], [7.23, 0.618, 12.642], [10.023, 4.835, 9.431], [8.937, 9.77, 5.932], [1.133, 5.855, 11.237], [9.098, 7.178, 5.306], [3.725, 9.862, 5.326], [1.899, 6.135, 6.825], [9.101, 10.308, 9.891], [8.52, 4.809, 8.788], [6.458, 7.68, 11.29], [2.922, 4.879, 6.586], [5.168, 9.394, 5.95], [10.449, 7.977, 7.297], [7.972, 9.71, 12.841], [0.84, 8.941, 5.063], [6.442, 7.793, 9.686], [0.716, 0.732, 11.174], [9.545, 9.984, 12.631], [1.03, 2.034, 12.115], [6.382, 10.398, 5.517], [2.355, 1.893, 7.779], [1.345, 7.375, 10.716], [3.929, 2.111, 9.738], [6.613, 1.309, 11.331], [8.192, 1.866, 5.723], [3.822, 1.562, 11.258], [2.261, 3.598, 5.794], [1.696, 7.228, 9.155], [8.988, 4.465, 5.568], [0.618, 4.46, 10.535], [7.689, 5.078, 11.722], [4.736, 2.179, 22.414], [7.455, 7.339, 19.124], [3.447, 3.932, 22.784], [6.255, 7.176, 17.276], [2.071, 3.931, 21.314], [0.948, 9.182, 21.018], [8.728, 5.674, 20.824], [8.723, 9.176, 20.823], [4.711, 7.598, 18.551], [4.733, 9.179, 22.415], [7.461, 5.535, 17.249], [6.202, 5.68, 21.017], [5.887, 7.429, 22.836], [7.686, 0.695, 15.746], [3.474, 9.18, 20.832], [6.066, 3.908, 16.858], [4.888, 3.921, 18.753], [1.238, 3.967, 17.187], [10.362, 5.369, 17.65], [8.692, 7.428, 22.776], [7.486, 0.432, 19.106], [2.316, 5.744, 17.148], [2.07, 7.432, 21.316], [10.005, 7.511, 18.988], [3.442, 0.43, 22.786], [3.515, 9.245, 18.661], [9.992, 1.394, 15.637], [4.738, 5.679, 22.412], [8.738, 7.362, 14.845], [7.322, 3.931, 21.309], [4.989, 2.13, 16.91], [11.133, 7.432, 22.84], [5.889, 3.93, 22.837], [3.444, 7.432, 22.788], [10.988, 7.127, 15.473], [4.92, 5.643, 16.937], [9.981, 9.179, 22.407], [3.478, 5.683, 20.831], [0.951, 2.182, 21.018], [6.197, 9.182, 21.019], [2.361, 2.124, 17.098], [9.983, 2.18, 22.408], [6.335, 0.584, 17.272], [1.014, 0.653, 17.53], [5.884, 0.431, 22.839], [3.758, 2.208, 18.622], [8.691, 0.432, 22.772], [11.131, 0.43, 22.836], [0.932, 7.306, 17.536], [7.36, 9.152, 14.212], [8.694, 3.933, 22.785], [7.049, 9.097, 17.345], [7.314, 0.431, 21.307], [8.725, 2.188, 20.824], [8.68, 9.072, 18.597], [0.954, 5.682, 21.023], [11.136, 3.929, 22.838], [2.215, 0.524, 19.165], [2.068, 0.431, 21.314], [9.983, 5.678, 22.41], [7.406, 2.443, 17.428], [8.028, 3.942, 19.306], [7.317, 7.431, 21.306], [2.292, 7.416, 19.166], [3.688, 5.662, 18.627], [3.693, 8.484, 14.51], [10.545, 2.583, 18.078], [3.476, 2.177, 20.832], [8.775, 5.734, 18.763], [6.199, 2.182, 21.019], [8.776, 2.096, 18.788], [9.904, 0.197, 18.558], [6.367, 7.315, 15.232], [7.479, 7.937, 14.781], [2.345, 3.946, 19.081], [0.674, 3.468, 15.326], [4.919, 7.266, 13.763], [7.355, 3.391, 13.97], [8.41, 2.554, 14.36], [9.994, 6.151, 13.615], [4.76, 0.371, 18.79], [0.66, 1.733, 13.65], [4.548, 9.675, 16.555], [7.271, 3.762, 12.64], [4.104, 9.117, 15.48], [9.798, 7.734, 15.638], [1.885, 9.259, 17.322], [10.776, 2.293, 14.815], [9.671, 8.541, 16.758], [8.601, 1.531, 15.265]]}, "run_times": ["melt and quench of 2 cells with the learned potential PET-MAD, 64 runs (162 atoms): 2,270 to 5,914 s each on 4 vCPUs (AMD EPYC, Intel Xeon).", "r²SCAN relaxation, 128 runs (162 atoms): 100 to 643 s each on 16 vCPUs (AMD EPYC, Intel Xeon).", "HSE06 single point, 4 runs (162 atoms): 391 to 588 s each on 16 vCPUs (AMD EPYC)."]}